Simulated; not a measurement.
{"title": "A matched pair for the selective deposition of HfO₂: Hf(NMe₂)₄, with C₆H₆ as the inhibitor, on W(110) and on HfO₂", "precursor": "Hf(NMe₂)₄ [tetrakis(dimethylamido)hafnium]", "inhibitor": "C₆H₆ [benzene]", "co-reactant": "H₂O [water]", "series": ["Selective deposition: Hf(NMe₂)₄ [tetrakis(dimethylamido)hafnium], after each inhibitor, on two surfaces. The first is bare W(110), and the second is amorphous HfO₂ with 6.7 OH per nm²"], "method": "Plane-wave PAW DFT, on periodic slabs. Learned potentials quenched any glass and proposed the poses and paths, and r²SCAN+rVV10 refined the lowest, so it gives the structures, bond lengths and charges. The other functionals' energies are single points on those structures, with hybrids only where the slab has a gap. A lower pose or path may exist, and only a few sorts of first reaction were searched. On a layer those were up to three sorts at what is left of the surface, and one attack on the inhibitor.", "known_errors": "Such calculations failed our test of whether they predict a measured selectivity. A kinetic rule, which we fixed beforehand, turned their energies into a call of growth on one surface, on the other, or with no selectivity. It was right for 22 of 50 published cases (44%), where always saying “no selectivity” is right for 25. Of the 25 selective cases it got 6 and had 3 backwards, and it called 9 of the other 25 selective. Where all the functionals agreed it was right for 19 of 38. On 24 further cases it got 11, as does that same guess. This tests the slabs, the energies and that rule together, and says nothing of any one energy's accuracy. The simpler comparisons of rates that are given here weren't tested themselves, and neither they nor the methods' agreement should be read as a forecast of whether or where a film grows. Each surface is one small, ideal patch, which is taken to stay as it is. A rate is that of the most reactive site that was found, however scarce, so a face with few such sites can seem as reactive as one with many. Steps, grain boundaries, dirt, later reactions, the precursor's decomposition in the gas and the growth of nuclei are left out, so a ratio of first steps' rates isn't a film's selectivity. This method's transition states missed our check against measurements: r²SCAN+rVV10 put 18 of 19, mostly of small molecules on silicon and metals, lower against the gas than experiments do, and was off by 0.38 eV on average (76% of their mean size, or 3.7 decades in a rate at 250 °C), and rev-vdW-DF2 by 0.30 eV (59%). A second check judged r²SCAN+rVV10's mean errors by pass marks that we fixed beforehand. Its measurements are mostly of small molecules, and its desorptions mostly of weakly bound ones, near 200 K. The 55 free-energy barriers to desorption from metals were 22% off, mostly too high, which passes, but is no better than guessing one value for all (rev-vdW-DF2 was 30% off, mostly too low, and misses). Without Au and Ag r²SCAN+rVV10's error is 32%, which would miss. The 31 on bare oxides and graphite were 18% off, which passes (rev-vdW-DF2 was 29% off, and misses). The 20 prefactors of desorption were 1.5 decades off, mostly too high, which only just passes, but is no better than guessing one value for all. The 16 free-energy barriers to a first reaction on metals were 26% off, mostly too low, which misses (rev-vdW-DF2 was 26% off, mostly too low, and misses). The 14 free-energy barriers to a layer's decomposition on metals were 51% off, mostly too high, which misses, and is no better than guessing one value for all (rev-vdW-DF2 was 50% off, and misses). The worst was four times too high, in a perfect layer that left its fragments no free site, and 3 more layers gave no value. The 10 chances that a precursor reacts at a collision were 4.2 decades off, too high in 8, which misses, and is no better than guessing one value for all (rev-vdW-DF2 was 4.0 decades off, too high in 8, and misses). About half of those references are our estimates from the dose that saturates a face, whereas the calculation is for its best site. The 12 chances that H₂ or CH₄ reacts at a collision with a metal were 1.6 decades off, too high in 12, which passes (rev-vdW-DF2 was 1.0 decades off, too high in 10, and passes). The 43 full layers' densities were 27% off, which misses. On metals the outcome was right for 42 of 43 molecules that react on heating, and 18 of 27 that leave whole, which misses. Another 5 of its slowest cases hadn't ended. No rate was checked for a precursor of Mo, Ru or Hf, on a native oxide, or for any precursor on a layer.", "definitions": "Energies are electronic ones, in eV, with no zero-point term. A binding energy, a top and a reaction energy count from the surface and the molecule apart, and are negative where they lie lower. A reaction's top is its highest saddle, or what stands in for one, and its products may lie higher still. Its barrier is that top above the whole molecule's bound state, as it's given. No barrier was searched between that state and the gas or a path's start, so the desorption barrier is taken as the binding's size. A reaction's values are those of the site where its path was followed, and its product may lie lower at another. A table of the fastest reaction's rates takes each method's own fastest at each temperature. But on a layer each reaction's way in from the gas was followed too, and gives the top where it's the harder step. A layer's loss counts from the intact layer, with any co-reactant apart. It's that of one of the better-held molecules, so a weaker one may go sooner, and the last ones later. A method that has no value for it is given r²SCAN+rVV10's in the fates. Those and the uptakes are a freshly dosed layer's, before any co-reactant. A star marks what is bound to the surface, and ·H a molecule or ligand that has taken up a hydrogen.", "rates": {"about": "Rates are by transition-state theory, from each named method's energies on r²SCAN+rVV10's structures, with a value for each temperature. The spread is the range of the methods' logarithms. rev-vdW-DF2 and optB88-vdW are close kin, so their agreement shows little. Gases are ideal, with their translation, rigid rotation, symmetry number and spin. Calculated vibrations are r²SCAN+rVV10's harmonic ones, of the whole molecule and of the surface's light atoms that it engages. A small imaginary one counts as real, and any under 50 cm⁻¹ is raised to that. Estimated vibrations come from a rule of ours, which turns a gas's rigid motions into soft vibrations and is fitted to calculated ones, so their prefactors are only typical ones. On 919 calculated states, most of them outside that fit, it misses the free energy's thermal part by 12% on average (about 13-fold in a rate at 280 °C), and by far more with bulky ligands, so it's shifted to match a like calculated state where there is one. For a bulky precursor that is bonded or reacting on an insulator's layer, that shift instead comes from fits of ours to how tightly its structure is held, made on about 4,000 calculated states. With each face left out in turn, they miss those states' thermal part by 5% on average (about threefold in a rate at 250 °C). They're less sure in the most crowded states, and at a top that is no saddle. On a conductor's layer the same fits are used, and are less sure, since they were made on insulators. They're corrected there by half of their mean miss on the clean face, for that precursor or else for others. Every site is taken to cover 0.2 nm², to match the calculated one, to ignore its neighbours and to trap each molecule that strikes it while it's empty. Desorption follows from that by detailed balance. “At once” marks a constant over kT/h, about 10¹³ s⁻¹, where this theory fails and no spread is given. A reaction's rate is how fast an unreacted site is converted for good, if that were its only reaction. A product can fall back until its by-product leaves, or until a further step uses it up, which is assumed to take a second. Only the time that a site spends unreacted is counted, so a rate can exceed that step's. A layer's group that leaves as a molecule counts as lost only once it's in the gas. An H atom that splits off an arriving molecule on a metal is assumed not to return. The rate includes the wait for a molecule, so it can't exceed the collisions, and methods that all reach that limit may still differ on the barrier. Tunnelling, other conformers and a weakly bound molecule's free gliding are left out, so the spread isn't the whole error. These are single steps on an ideal face, and not rates of growth.", "celsius": [150, 250, 350], "pressures_Pa": {"precursor": 10, "inhibitor": 100, "co-reactant": 100}}, "surfaces": {"W(110)": {"is": "bare W(110)", "work_function_eV": {"r²SCAN+rVV10": 4.99}}, "HfO₂": {"is": "amorphous HfO₂ with 6.7 OH per nm²", "note": "This is one patch of 1.2 nm² of one glass, whose sites differ from each other and from other patches'.", "slab's_band_edges_from_the_vacuum_eV": {"r²SCAN+rVV10": {"highest_filled": -5.69, "lowest_empty": -1.4}, "HSE06-D3(BJ)": {"highest_filled": -6.39, "lowest_empty": -1.07}}}}, "precursor_on_the_clean_surfaces": {"W(110)": {"cell": "1.13 nm², 64 atoms before the gas, 3×3 k-points and 510 eV", "whole_molecule": {"held_by": "3 bonds between its Hf and the face's W and 3 bonds between its N and the face's W", "shortest_distances_Å": {"its Hf to the face's W": 2.97, "its N to the face's W": 2.3}, "its_most_stretched_bond": "Hf–N, by 7%", "bader_charge_of_the_bound_molecule_e": -0.37, "binding_energy_eV": {"r²SCAN+rVV10": -4.02, "rev-vdW-DF2": -3.41, "optB88-vdW": -3.36, "spread": "0.66 eV (16%)"}, "vibrations": "calculated", "desorption": {"log10_rate_constant_per_second": {"r²SCAN+rVV10": [-23.7, -14.6, -8.5], "rev-vdW-DF2": [-16.6, -8.8, -3.6], "optB88-vdW": [-15.9, -8.3, -3.2], "spread": [7.8, 6.3, 5.3]}}}, "fastest_reaction_by_r²SCAN+rVV10_at_250_C": {"equation": "Hf(NMe₂)₄ → C₈H₂₃HfN₄* + H*, by C–H scission", "sort": "scission of one of its C–H bonds", "lengths_at_its_top_Å": {"C–H, parting": 1.48}, "bader_charge_of_the_gas's_atoms_at_its_end_e": -1.24, "barrier_eV": {"r²SCAN+rVV10": 0.4, "rev-vdW-DF2": 0.37, "optB88-vdW": 0.44, "spread": "0.07 eV (18%)"}, "reaction_energy_eV": {"r²SCAN+rVV10": -4.89, "rev-vdW-DF2": -4.13, "optB88-vdW": -3.96, "spread": "0.93 eV (19%)"}, "vibrations": "calculated"}, "log10_rate_of_the_fastest_reaction_per_site_per_second": {"r²SCAN+rVV10": [4.1, 4.1, 4.0], "rev-vdW-DF2": [4.1, 4.1, 4.0], "optB88-vdW": [4.1, 4.1, 4.0], "spread": [0.0, 0.0, 0.0]}, "other_reactions": [{"equation": "Hf(NMe₂)₄ → Hf(NMe₂)₃* + NMe₂*", "doubts": ["Some of these results are doubtful; see the notes after them."], "r²SCAN+rVV10": {"reaction_energy_eV": -4.24}, "notes_on_the_results": {"doubts": ["At 250 °C its product mostly falls back.", "One of its bonds parts where no saddle was located, so its saddle is that of another stage."]}}]}, "HfO₂": {"cell": "1.19 nm², 105 atoms before the gas, 1×1 k-points and 540 eV", "doubts": ["Some of these results are doubtful; see the notes after them."], "whole_molecule": {"held_by": "1 bond between its Hf and the face's O, 1 bond between its N and the face's Hf and 1 hydrogen bond between its N and the face's H", "shortest_distances_Å": {"its Hf to the face's O": 2.13, "its N to the face's Hf": 2.33, "its N to the face's H": 1.88}, "its_most_stretched_bond": "Hf–N, by 11%", "bader_charge_of_the_bound_molecule_e": 0.07, "binding_energy_eV": {"r²SCAN+rVV10": -2.19, "rev-vdW-DF2": -1.83, "optB88-vdW": -2.14, "HSE06-D3(BJ)": -2.18, "ωB97M-V": -2.24, "spread": "0.41 eV (19%)"}, "vibrations": "calculated", "desorption": {"log10_rate_constant_per_second": {"r²SCAN+rVV10": [-2.5, 2.2, 5.5], "rev-vdW-DF2": [1.7, 5.7, 8.3], "optB88-vdW": [-1.9, 2.7, 5.9], "HSE06-D3(BJ)": [-2.4, 2.3, 5.5], "ωB97M-V": [-3.2, 1.7, 5.0], "spread": [4.9, 4.0, 3.3]}}}, "fastest_reaction_by_r²SCAN+rVV10_at_250_C": {"equation": "O–H* + Hf(NMe₂)₄ → O–Hf(NMe₂)₃* + HNMe₂", "doubts": ["Some of these results are doubtful; see the notes after them."], "sort": "exchange of its NMe₂ with the face's O–H", "lengths_at_its_top_Å": {"O–H, parting": 1.1, "H–N, forming": 1.5, "Hf–O, forming": 2.56}, "barrier_eV": {"r²SCAN+rVV10": 0.13, "rev-vdW-DF2": 0.16, "optB88-vdW": 0.12, "HSE06-D3(BJ)": 0.13, "ωB97M-V": 0.11, "spread": "0.05 eV (38%)"}, "desorption_barrier_of_the_by_product_eV": {"r²SCAN+rVV10": 1.08, "rev-vdW-DF2": 0.94, "optB88-vdW": 1.08, "HSE06-D3(BJ)": 0.92, "ωB97M-V": 1.17, "spread": "0.25 eV (23%)"}, "vibrations": "calculated and estimated", "notes_on_the_results": {"doubts": ["Another proposed path, which might be lower, came to nothing in DFT."]}}, "log10_rate_of_the_fastest_reaction_per_site_per_second": {"r²SCAN+rVV10": [4.1, 4.1, 4.0], "rev-vdW-DF2": [4.1, 4.1, 3.9], "optB88-vdW": [4.1, 4.1, 4.0], "HSE06-D3(BJ)": [4.1, 4.1, 4.0], "ωB97M-V": [4.1, 4.1, 4.0], "spread": [0.0, 0.0, 0.1]}, "other_reactions": [{"equation": "Hf(NMe₂)₄ → HfC₈H₂₄N₄(H)*, with what it took from the face in brackets", "no_result": "DFT followed it, but its top, its product or its rate was unsound, so its values are left out. As calculated it wasn't clearly faster than those that are given, though it might be."}, {"equation": "Hf(NMe₂)₄ → Hf(NMe₂)₃* + NMe₂*", "no_result": "DFT followed it, but its top, its product or its rate was unsound, so its values are left out. As calculated it wasn't clearly faster than those that are given, though it might be."}], "notes_on_the_results": {"doubts": ["The face has rearranged under the bound molecule, in that 1 of its Hf–O bonds parted. The binding includes that, and no barrier to it was searched for."]}}}, "inhibitor_on_the_clean_surfaces": {"W(110)": {"cell": "1.13 nm², 64 atoms before the gas, 3×3 k-points and 510 eV", "whole_molecule": {"held_by": "10 bonds between its C and the face's W", "shortest_distances_Å": {"its C to the face's W": 2.18}, "its_most_stretched_bond": "C–C, by 5%", "bader_charge_of_the_bound_molecule_e": -1.08, "binding_energy_eV": {"r²SCAN+rVV10": -2.93, "rev-vdW-DF2": -2.5, "optB88-vdW": -2.24, "spread": "0.69 eV (24%)"}, "vibrations": "calculated", "desorption": {"log10_prefactor_per_second_at_250_C": 17.4, "log10_rate_constant_per_second": {"r²SCAN+rVV10": [-17.9, -11.1, -6.6], "rev-vdW-DF2": [-12.8, -7.0, -3.1], "optB88-vdW": [-9.6, -4.4, -1.0], "spread": [8.3, 6.7, 5.6]}}}, "fastest_reaction_by_r²SCAN+rVV10_at_250_C": {"equation": "C₆H₆ → C₆H₅* + H*, by C–H scission", "doubts": ["Some of these results are doubtful; see the notes after them."], "sort": "scission of one of its C–H bonds", "lengths_at_its_top_Å": {"C–H, parting": 1.67}, "bader_charge_of_the_gas's_atoms_at_its_end_e": -1.75, "barrier_eV": {"r²SCAN+rVV10": 0.91, "rev-vdW-DF2": 0.84, "optB88-vdW": 0.87, "spread": "0.07 eV (8%)"}, "top_eV": {"r²SCAN+rVV10": -2.02, "rev-vdW-DF2": -1.66, "optB88-vdW": -1.37, "spread": "0.65 eV (32%)"}, "reaction_energy_eV": {"r²SCAN+rVV10": -3.08, "rev-vdW-DF2": -2.61, "optB88-vdW": -2.33, "spread": "0.75 eV (24%)"}, "vibrations": "calculated", "log10_prefactor_per_second_at_250_C": 13.5, "notes_on_the_results": {"doubts": ["By r²SCAN+rVV10 at 250 °C its H could return within a second, so its rate holds only if that H is carried off."]}}, "log10_rate_of_the_fastest_reaction_per_site_per_second": {"r²SCAN+rVV10": [4.1, 5.3, 5.4], "rev-vdW-DF2": [4.9, 5.4, 5.4], "optB88-vdW": [4.6, 5.4, 5.4], "spread": [0.8, 0.1, 0.0]}}, "HfO₂": {"cell": "1.19 nm², 105 atoms before the gas, 1×1 k-points and 540 eV", "whole_molecule": {"held_by": "no bond or hydrogen bond, going by distances", "shortest_distances_Å": {"its C to the face's H": 2.27}, "bader_charge_of_the_bound_molecule_e": 0.02, "binding_energy_eV": {"r²SCAN+rVV10": -0.73, "rev-vdW-DF2": -0.59, "optB88-vdW": -0.78, "HSE06-D3(BJ)": -0.89, "ωB97M-V": -0.77, "spread": "0.30 eV (41%)"}, "vibrations": "calculated", "desorption": {"log10_prefactor_per_second_at_250_C": 15.1, "log10_rate_constant_per_second": {"r²SCAN+rVV10": [7.7, 9.1, 10.1], "rev-vdW-DF2": [9.4, 10.5, 11.2], "optB88-vdW": [7.1, 8.6, 9.7], "HSE06-D3(BJ)": [5.8, 7.6, 8.8], "ωB97M-V": [7.2, 8.8, 9.8], "spread": [3.6, 2.9, 2.4]}}}, "reactions": "None was found, of the sorts that are searched."}}, "inhibitor_layers": {"W(110)": {"form": "a layer of C₆H₅ from C₆H₆, held by C–W bonds (C₆H₆ → C₆H₅* + ½ H₂)", "molecules_in_the_cell": 4, "molecules_per_nm2": 2.7, "height_Å": 2.9, "bonds_to_the_face": {"C–W": {"for_each_molecule": 9.5, "mean_Å": 2.38}}, "share_of_the_face_hidden_from_above": 0.86, "widest_opening_from_above_Å": 1.7, "widest_opening_with_one_missing_Å": 5.2, "energy_of_adding_the_first_eV": {"r²SCAN+rVV10": -2.03, "rev-vdW-DF2": -1.78, "optB88-vdW": -1.59, "spread": "0.44 eV (22%)"}, "loss_by_H₂O": {"equation": "C₆H₅* + H₂O → C₆H₆ + OH*", "doubts": ["Some of these results are doubtful; see the notes after them."], "top_eV": {"r²SCAN+rVV10": -0.29, "rev-vdW-DF2": -0.19, "optB88-vdW": -0.15, "spread": "0.14 eV (48%)"}, "note": "In r²SCAN+rVV10 its top is crossed far faster than this, and the rate is set by the escape of what leaves.", "reaction_energy_with_the_by_product_adsorbed_eV": {"r²SCAN+rVV10": -0.86, "rev-vdW-DF2": -0.75, "optB88-vdW": -0.78, "spread": "0.11 eV (13%)"}, "reaction_energy_with_the_by_product_in_the_gas_eV": {"r²SCAN+rVV10": 0.58, "rev-vdW-DF2": 0.35, "optB88-vdW": 0.05, "spread": "0.53 eV (91%)"}, "vibrations": "calculated", "log10_rate_per_molecule_per_second": {"r²SCAN+rVV10": [-1.8, -0.3, 0.8], "rev-vdW-DF2": [0.9, 2.0, 2.5], "optB88-vdW": [3.5, 3.1, 2.9], "spread": [5.3, 3.4, 2.1]}, "notes_on_the_results": {"doubts": ["This is of H₂O's binding. The face has rearranged under the bound molecule, in that 5 of its W–C bonds parted. The binding includes that, and no barrier to it was searched for.", "The layer is crowded, in that its weakest molecule gains 0.5 eV less than a lone one in r²SCAN+rVV10. Any one molecule's loss can relieve that, so a fast loss may only thin the layer."]}}}, "HfO₂": {"no_layer": "No layer was built, since by r²SCAN+rVV10 the whole molecule leaves within a second even at 100 °C, and no reaction that was found would leave a lasting product within an hour at 1 kPa and up to 400 °C."}}, "precursor_on_a_full_layer": {"W(110)": {"cell": "1.48 nm², with 128 atoms in the slab and its layer, 2×2 k-points and a cutoff of 510 eV", "not_searched": ["No attack on the inhibitor was searched, since none of the usual sorts suits it and this precursor."], "whole_molecule": {"held_by": "no bond or hydrogen bond, going by distances", "shortest_distances_Å": {"its Hf to an inhibitor's C": 3.66}, "height_of_its_Hf_above_the_undisturbed_layer's_highest_heavy_atom_Å": 3.4, "bader_charge_of_the_bound_molecule_e": 0.01, "binding_energy_eV": {"r²SCAN+rVV10": -0.96, "rev-vdW-DF2": -0.79, "optB88-vdW": -1.08, "spread": "0.29 eV (30%)"}, "vibrations": "estimated", "desorption": {"log10_prefactor_per_second_at_250_C": 19.1, "log10_rate_constant_per_second": {"r²SCAN+rVV10": [9.0, 10.9, 12.2], "rev-vdW-DF2": [11.0, 12.6, "at once"], "optB88-vdW": [7.5, 9.8, 11.2], "spread": [3.5, 2.8, null]}}}, "fastest_reaction_by_r²SCAN+rVV10_at_250_C": {"equation": "Hf(NMe₂)₄ → C₈H₂₃HfN₄* + H*, by C–H scission", "doubts": ["Some of these results are doubtful; see the notes after them."], "sort": "scission of one of its C–H bonds", "lengths_at_its_top_Å": {"C–H, parting": 2.36}, "barrier_eV": {"r²SCAN+rVV10": 1.64, "rev-vdW-DF2": 1.54, "optB88-vdW": 1.56, "spread": "0.10 eV (6%)"}, "top_eV": {"r²SCAN+rVV10": 0.68, "rev-vdW-DF2": 0.74, "optB88-vdW": 0.48, "spread": "0.26 eV (38%)"}, "reaction_energy_eV": {"r²SCAN+rVV10": 0.13, "rev-vdW-DF2": 0.3, "optB88-vdW": 0.07, "spread": "0.23 eV (177%)"}, "vibrations": "estimated", "log10_prefactor_per_second_at_250_C": 11.3, "notes_on_the_results": {"doubts": ["By r²SCAN+rVV10 at 250 °C its H could return within a second, so its rate holds only if that H is carried off.", "Its product has a HfC₈H₂₃N₄ with no bond to the face or the layer. Whether that would stay wasn't calculated."]}}, "log10_rate_of_the_fastest_reaction_per_site_per_second": {"r²SCAN+rVV10": [-10.9, -9.6, -8.7], "rev-vdW-DF2": [-11.7, -10.2, -9.2], "optB88-vdW": [-8.5, -7.6, -7.0], "spread": [3.2, 2.6, 2.2]}}}, "precursor_on_a_layer_with_one_molecule_missing": {"W(110)": {"cell": "1.48 nm², with 117 atoms in the slab and its layer, 2×2 k-points and a cutoff of 510 eV", "not_searched": ["No further reaction was searched, since in the learned potential the precursor reacts freely with the face itself."], "whole_molecule": {"held_by": "bonding of its N to the face's W", "shortest_distances_Å": {"its N to the face's W": 2.27}, "height_of_its_Hf_above_the_undisturbed_layer's_highest_heavy_atom_Å": 1.2, "bader_charge_of_the_bound_molecule_e": -0.09, "binding_energy_eV": {"r²SCAN+rVV10": -1.32, "rev-vdW-DF2": -0.9, "optB88-vdW": -1.09, "spread": "0.42 eV (32%)"}, "vibrations": "estimated", "desorption": {"log10_prefactor_per_second_at_250_C": 23.4, "log10_rate_constant_per_second": {"r²SCAN+rVV10": [7.9, 10.9, 12.9], "rev-vdW-DF2": [12.9, "at once", "at once"], "optB88-vdW": [10.6, "at once", "at once"], "spread": [5.0, null, null]}}}, "fastest_reaction_by_r²SCAN+rVV10_at_250_C": {"equation": "Hf(NMe₂)₄ → C₈H₂₃HfN₄* + H*, by C–H scission", "sort": "scission of one of its C–H bonds", "lengths_at_its_top_Å": {"C–H, parting": 1.43}, "barrier_eV": {"r²SCAN+rVV10": 0.63, "rev-vdW-DF2": 0.51, "optB88-vdW": 0.49, "spread": "0.14 eV (22%)"}, "top_eV": {"r²SCAN+rVV10": -0.69, "rev-vdW-DF2": -0.39, "optB88-vdW": -0.6, "spread": "0.30 eV (43%)"}, "reaction_energy_eV": {"r²SCAN+rVV10": -1.97, "rev-vdW-DF2": -1.6, "optB88-vdW": -1.82, "spread": "0.37 eV (19%)"}, "vibrations": "estimated", "log10_prefactor_per_second_at_250_C": 14.1}, "log10_rate_of_the_fastest_reaction_per_site_per_second": {"r²SCAN+rVV10": [3.4, 1.7, 0.6], "rev-vdW-DF2": [-0.2, -1.2, -1.9], "optB88-vdW": [2.4, 0.9, -0.1], "spread": [3.6, 2.9, 2.5]}}}, "comparison": {"about": "These are calculated steps on ideal slabs, and no forecast of whether or where a film grows, even where the methods agree. A rule that we built on such steps called 22 of 50 published cases of selective deposition rightly (44%), where always saying “no selectivity” gets 25. What follows comes from the same states as the rates above. The precursor's uptake is how often an empty site gains it for at least a second. Where the bound molecule stays that long, every collision is assumed to count, less any that a calculated saddle before that state turns back. Otherwise it's the collisions times the chance of its likeliest reaction that leaves its central atom there. It has a range where a product can fall back or carry that atom off, or where the whole molecule, if it ignored its neighbours, would fill most sites but leaves within a second, as the further step that uses that state up takes a second or no time. Where r²SCAN+rVV10 has a by-product leave within that second, its calculated exit is the further step, and gives no range. By our own criterion the inhibitor stays where a lone molecule takes the layer's form within 100 s at 100 Pa, and then can't return to the gas within a second. A form that loses an H to a metal, or an acidic one to a bare metallic nitride's N or a metal's adsorbed O (whose hop to the metal is assumed), stays instead unless it's over 0.2 eV uphill in free energy, with that H adsorbed or gone as H₂ at 0.1 Pa, and always where we lack the H's energy. The layer is then taken to be complete, unless heat removes one of its molecules, or takes one over the top of a scission on a metal (other than a β hydrogen's), within a second, which may only thin it, and the precursor then has no rate. Nor has it where a form that wouldn't last crosses such a top, or loses one of two fragments other than H, sooner than it returns to the gas. Otherwise, where no form stays the surface is taken to be clean, though a few molecules may still break there, and where only another form does, whose layer wasn't calculated, the precursor has no rate. A layer is full by our own cut-off on what a further molecule gains, and a missing molecule's site is as it was before the inhibitor came. Further bonds, cross-links and reactions of a molecule's leftover ligands are left out, and only a few sorts of loss were searched. A form that has given off a by-product is assumed not to return, though on a hydroxylated oxide it might, by taking a neighbouring OH's proton.", "the_inhibitor's_fate": {"W(110)": {"note": "These leave out its decomposition, which has no calculated rate.", "r²SCAN+rVV10": ["stays unless it decomposes", "stays unless it decomposes", "stays unless it decomposes"], "rev-vdW-DF2": ["stays unless it decomposes", "stays unless it decomposes", "stays unless it decomposes"], "optB88-vdW": ["stays unless it decomposes", "stays unless it decomposes", "stays but may not fill its layer"]}, "HfO₂": {"r²SCAN+rVV10": ["doesn't stay", "doesn't stay", "doesn't stay"], "rev-vdW-DF2": ["doesn't stay", "doesn't stay", "doesn't stay"], "optB88-vdW": ["doesn't stay", "doesn't stay", "doesn't stay"], "HSE06-D3(BJ)": ["doesn't stay", "doesn't stay", "doesn't stay"], "ωB97M-V": ["doesn't stay", "doesn't stay", "doesn't stay"]}}, "log10_of_the_precursor's_uptake_on_W(110)_over_that_on_HfO₂": {"without the inhibitor": {"r²SCAN+rVV10": [0.0, 0.0, 0.0], "rev-vdW-DF2": [0.0, 0.0, 0.2], "optB88-vdW": [0.0, 0.0, 0.0], "spread": [0.0, 0.0, 0.2]}}, "at_250_C": {"the inhibitor": "By r²SCAN+rVV10, on W(110) the inhibitor stays unless it decomposes, and on HfO₂ it doesn't stay. On W(110) H₂O removes a better-held molecule of the layer in about 10^0 s (C₆H₅* + H₂O → C₆H₆ + OH*, +0.6 eV), which may only thin it, as it's crowded. What that leaves can differ from the calculated gap. On W(110) no rate is given for the layer's loss by heat.", "without the inhibitor": "By r²SCAN+rVV10, on W(110) the precursor binds by 4.0 eV and stays, and is assumed to be taken up at every collision, which is an upper limit, as any barrier on its way in is left out. On HfO₂ the precursor is taken up by reacting (O–H* + Hf(NMe₂)₄ → O–Hf(NMe₂)₃* + HNMe₂), at about 10^4 s⁻¹. Its calculated uptake is within tenfold on the two by all 3 methods. It's over 1 s⁻¹ on both by all 3 methods."}}, "run_times": {"about": "Measured hours of all the calculations that this pair draws on, most of which other records share. A card is a GPU.", "programs": ["dft", "dft", "PET-MAD-S 1.6.0", "simple-dftd3 1.7"], "r²SCAN+rVV10": {"core_hours": 953.17}, "rev-vdW-DF2": {"core_hours": 98.39}, "optB88-vdW": {"core_hours": 108.57}, "HSE06-D3(BJ)": {"core_hours": 3.08, "card_hours": 0.08}, "ωB97M-V": {"core_hours": 8.8, "card_hours": 0.17}, "searches, and other runs": {"core_hours": 285.6, "card_hours": 0.2}}}